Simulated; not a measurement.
{"formula": "SrPtS3", "space_group": "Pnma", "property": "electric field gradients and quadrupole couplings", "method": {"name": "r²SCAN", "program": "dft", "known_error": "In our tests on 74 crystals, 83 quadrupole couplings of various elements lay typically 10% from the measured ones, and within 25% four times in five, though small ones can be far off."}, "notes": ["The gradients are for atoms at rest. Vzz is the tensor's principal value of largest size. A coupling is the size of eQVzz/h, for the isotope's tabulated quadrupole moment Q (Stone, IAEA, INDC(NDS)-0833, 2021). A site's number counts its element's sites in the structure's order.", "Spin–orbit coupling is left out, which can move the gradients at and beside Pt. In our tests it moved some heavy elements' by next to nothing, and Bi's in Bi₂Se₃ by over half."], "caution": "Some of these results are doubtful; see the notes after them.", "structure": {"cell": {"a": 7.914, "b": 3.758, "c": 13.921}, "sites": [["Sr", "4c", 0.0879, 0.25, 0.1757], ["Pt", "4c", 0.3329, 0.25, 0.9477], ["S", "4c", 0.2003, 0.25, 0.793], ["S", "4c", 0.3399, 0.25, 0.4969], ["S", "4c", 0.4893, 0.25, 0.0949]], "relaxed_in": "r²SCAN", "starting_structure": "a calculated one from the Open Quantum Materials Database"}, "values": {"sites": {"Sr": {"Vzz_1e21_V_per_m2": -5.14, "asymmetry": 0.86, "isotope": "87Sr", "quadrupole_coupling_size_MHz": 37.9, "highest_NQR_line_MHz": 5.92}, "Pt": {"Vzz_1e21_V_per_m2": null}, "S1": {"Vzz_1e21_V_per_m2": 17.2, "asymmetry": 0.27, "Vzz_axis": "towards a neighbouring Pt", "isotope": "33S", "quadrupole_coupling_size_MHz": 28.9, "highest_NQR_line_MHz": 14.6}, "S2": {"Vzz_1e21_V_per_m2": -17.1, "asymmetry": 0.34, "Vzz_axis": "at 90° to its shortest bond (to Pt)", "isotope": "33S", "quadrupole_coupling_size_MHz": 28.7, "highest_NQR_line_MHz": 14.6}, "S3": {"Vzz_1e21_V_per_m2": -6.52, "asymmetry": 0.42, "Vzz_axis": "at 52° to its shortest bond (to Pt)", "isotope": "33S", "quadrupole_coupling_size_MHz": 10.9, "highest_NQR_line_MHz": 5.63}}}, "ground_state": {"method": "r²SCAN", "program": "dft", "energy_above_hull_meV_per_atom": 47, "magnetic_order": "none"}, "notes_on_the_results": {"notes": ["In 10²¹ V/m², Vzz comes out as −9.79 (asymmetry 0.77) at Pt. That isn't given as a value, since it's what is left of large parts that cancel, on which our codes have disagreed.", "By Löwdin's projections, S1's p orbital along the axis of Vzz holds 1.32 electrons, and the two across it 1.70 each on average; S2's p orbital along the axis of Vzz holds 1.76 electrons, and the two across it 1.39 each on average; S3's p orbital along the axis of Vzz holds 1.57 electrons, and the two across it 1.43 each on average. These counts move charge from anions to cations, so they compare only between sites with like neighbours, and to about 0.03 electron. In our tests such counts followed large changes of a gradient, but not always those of about 10%.", "Where the asymmetry is near 1, Vzz's sign and axis say little.", "The remaining notes are on the crystal's structure and ground state.", "At its size, the gap in r²SCAN is typically 20 to 40% too narrow, by our tests, and can be under half the real one."]}, "run_times": {"this_property": ["r²SCAN single point with electric field gradients (20 atoms, 96 k-points): 25 s on 4 vCPUs (AMD EPYC).", "r²SCAN single point (20 atoms, 96 k-points): 35 s on 4 vCPUs (AMD EPYC).", "Together these used 4.0 vCPU-minutes."]}}